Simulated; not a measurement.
{"formula": "BaCaLaBiO6", "space_group": "P4_2/nnm", "property": "phonon spectrum", "method": {"name": "harmonic phonons by finite displacements in r²SCAN", "program": "Our DFT code for the forces and phonopy 4.13 for the interpolation, with our own scripts for the force constants and sums", "known_error": "In our tests of r²SCAN, 11 of 136 crystals with a measured structure had an imaginary mode, and in 7 crystals whose lowest mode was at 20i to 73i cm⁻¹, VASP's lay within 9 cm⁻¹ of it."}, "notes": ["The force constants are from frozen waves at 6 distinct wavevectors, on a superlattice that is at least 16 Å across.", "The LO–TO splitting is from Born charges and ε∞ found by perturbation theory in our DFT code with r²SCAN.", "The zone's boundary is listed only where a wave doubles the cell.", "The dispersion's lines are in the reciprocal axes of the conventional cell, and run from Γ up to the wave that doubles the primitive cell. A point with * is interpolated, which is least sure for the lowest branches, and can make a real mode imaginary. At ζ = 0 the longitudinal modes have their shift for that direction. Only the lowest and the highest modes are listed, and … stands for the rest.", "A negative frequency is an imaginary one.", "The vibrations are calculated without spin–orbit coupling, which can shift them with such heavy atoms.", "The remaining notes are on the crystal's structure and ground state.", "The gap in r²SCAN is typically 20 to 30% too narrow, by our tests."], "caution": "Some of these results are doubtful; see the notes after them.", "structure": {"origin_choice": 2, "cell": {"a": 8.547, "c": 8.425}, "sites": [["Ba", "4c", 0.25, 0.25, 0.25], ["Ca", "4e", 0, 0, 0.5], ["La", "2a", 0.25, 0.75, 0.25], ["La", "2b", 0.75, 0.25, 0.25], ["Bi", "4f", 0, 0, 0], ["O", "8m", 0.0527, 0.9473, 0.2379], ["O", "16n", 0.0079, 0.7392, 0.5552]], "relaxed_in": "r²SCAN", "starting_structure": "a calculated one from the Materials Project"}, "values": {"has_imaginary_modes": true, "most_imaginary_frequency_cm-1": -113, "most_imaginary_at": "Γ", "highest_frequency_cm-1": 640, "optical_frequencies_at_gamma_cm-1": [-113, -76, -67, 46, 46, 48, 48, 63, 65, 65, 69, 69, 81, 86, 86, 88, 89, 96, 97, 97, 97, 98, 103, 103, 104, 104, 118, 122, 123, 127, 127, 128, 128, 128, 130, 130, 135, 137, 139, 160, 163, 163, 182, 182, 197, 206, 216, 220, 226, 226, 232, 232, 232, 235, 236, 236, 239, 243, 243, 258, 261, 262, 263, 263, 275, 275, 276, 278, 280, 280, 281, 292, 292, 296, 303, 303, 319, 319, 327, 331, 341, 353, 353, 357, 358, 362, 362, 363, 391, 413, 413, 445, 469, 498, 498, 500, 504, 524, 524, 526, 527, 528, 530, 542, 542, 549, 558, 558, 570, 571, 587, 611, 611, 627, 627, 637, 640], "frequencies_at_zone_boundary_cm-1": {"X": [-71, -71, 4, 4, 51, 51, 56, 56, 60, 60, 65, 65, 74, 74, 76, 76, 84, 84, 89, 89, 94, 94, 94, 94, 102, 102, 110, 110, 110, 110, 113, 113, 116, 116, 118, 118, 135, 135, 139, 139, 144, 144, 157, 157, 171, 171, 191, 191, 213, 213, 224, 224, 229, 229, 234, 234, 238, 238, 249, 249, 251, 251, 261, 261, 262, 262, 268, 268, 271, 271, 284, 284, 287, 287, 290, 290, 305, 305, 307, 307, 327, 327, 329, 329, 335, 335, 366, 366, 373, 373, 399, 399, 425, 425, 458, 458, 506, 506, 506, 506, 516, 516, 521, 521, 526, 526, 541, 541, 554, 554, 556, 556, 611, 611, 624, 624, 634, 634, 635, 635], "M": [-68, -68, 43, 43, 48, 48, 51, 51, 64, 64, 65, 65, 68, 68, 79, 79, 82, 82, 86, 86, 92, 92, 100, 100, 101, 101, 104, 104, 108, 108, 111, 111, 112, 112, 128, 128, 132, 132, 146, 146, 152, 152, 156, 156, 160, 160, 195, 195, 223, 223, 225, 225, 225, 225, 234, 234, 241, 241, 247, 247, 250, 250, 257, 257, 262, 262, 263, 263, 273, 273, 274, 274, 283, 283, 298, 298, 300, 300, 306, 306, 328, 328, 330, 330, 343, 343, 353, 353, 382, 382, 402, 402, 422, 422, 458, 458, 501, 501, 506, 506, 521, 521, 522, 522, 526, 526, 526, 526, 542, 542, 555, 555, 617, 617, 630, 630, 635, 635, 638, 638], "A": [-67, -61, 26, 40, 44, 44, 47, 57, 58, 62, 62, 65, 70, 71, 71, 73, 73, 79, 79, 85, 87, 87, 92, 93, 93, 101, 102, 103, 105, 105, 115, 116, 122, 128, 133, 133, 134, 136, 138, 151, 153, 153, 153, 153, 155, 156, 197, 197, 213, 221, 224, 224, 227, 244, 245, 245, 248, 249, 249, 252, 253, 253, 254, 258, 258, 261, 266, 273, 274, 274, 275, 275, 278, 280, 284, 293, 299, 302, 305, 305, 325, 325, 325, 330, 343, 344, 344, 365, 381, 381, 396, 396, 423, 426, 438, 462, 500, 500, 501, 501, 513, 523, 524, 524, 524, 524, 526, 527, 533, 552, 555, 555, 618, 618, 631, 632, 636, 636, 637, 638], "Z": [-66, -66, -52, -52, 37, 37, 47, 47, 58, 58, 60, 60, 75, 75, 78, 78, 79, 79, 85, 85, 95, 95, 97, 97, 98, 98, 102, 102, 106, 106, 111, 111, 120, 120, 127, 127, 131, 131, 146, 146, 147, 147, 164, 164, 181, 181, 187, 187, 214, 214, 217, 217, 233, 233, 234, 234, 241, 241, 248, 248, 252, 252, 260, 260, 267, 267, 268, 268, 278, 278, 279, 279, 284, 284, 295, 295, 300, 300, 307, 307, 321, 321, 344, 344, 350, 350, 362, 362, 375, 375, 394, 394, 404, 404, 454, 454, 499, 499, 502, 502, 519, 519, 529, 529, 536, 536, 542, 542, 558, 558, 567, 567, 600, 600, 614, 614, 628, 628, 639, 639], "R": [-60, -60, 30, 30, 50, 50, 53, 53, 65, 65, 69, 69, 69, 69, 73, 73, 73, 73, 82, 82, 88, 88, 95, 95, 102, 102, 106, 106, 106, 106, 117, 117, 117, 117, 130, 130, 135, 135, 140, 140, 144, 144, 150, 150, 172, 172, 181, 181, 220, 220, 226, 226, 233, 233, 233, 233, 251, 251, 252, 252, 259, 259, 260, 260, 266, 266, 266, 266, 280, 280, 281, 281, 283, 283, 290, 290, 291, 291, 302, 302, 325, 325, 330, 330, 336, 336, 364, 364, 382, 382, 390, 390, 426, 426, 450, 450, 506, 506, 506, 506, 511, 511, 516, 516, 528, 528, 539, 539, 555, 555, 557, 557, 617, 617, 618, 618, 635, 635, 637, 637]}, "dispersion_cm-1": {"(ζ, 0, 0)": {"ζ = 0": [-113, -76, -67, 0, 0, 0, 46, 46, 48, 57, 63, 65, 67, 69, 69, 81, 86, 86, 88, "…", 611, 611, 627, 627, 631, 637, 640], "ζ = 1/4*": [-92, -74, -68, 26, 30, 48, 50, 51, 52, 59, 65, 69, 69, 70, 71, "…", 629, 629, 629, 637, 639], "ζ = 1/2": [-71, -71, 4, 4, 51, 51, 56, 56, 60, 60, 65, 65, 74, 74, 76, 76, 84, 84, 89, 89, 94, 94, 94, 94, 102, 102, 110, 110, 111, 111, "…", 556, 556, 611, 611, 624, 624, 634, 634, 635, 635]}, "(ζ, ζ, 0)": {"ζ = 0": [-113, -76, -67, 0, 0, 0, 46, 46, 48, 57, 63, 65, 67, 69, 69, 81, 86, 86, 88, "…", 611, 611, 627, 627, 631, 637, 640], "ζ = 1/4*": [-72, -72, -68, 35, 36, 46, 52, 55, 61, 63, 65, 68, 72, 74, 77, "…", 630, 631, 631, 636, 639], "ζ = 1/2": [-68, -68, 43, 43, 48, 48, 51, 51, 64, 64, 65, 65, 68, 68, 79, 79, 82, 82, 86, 86, 92, 92, 100, 100, 101, 101, 104, 104, 108, 108, "…", 555, 555, 617, 617, 630, 630, 635, 635, 638, 638]}, "(0, 0, ζ)": {"ζ = 0": [-113, -67, -57, 0, 0, 0, 46, 46, 48, 48, 63, 65, 65, 69, 69, 86, 86, 86, 89, 96, 97, 97, 97, 98, "…", 609, 611, 611, 627, 627, 637, 640], "ζ = 1/4*": [-102, -61, -53, 25, 25, 46, 46, 50, 51, 51, 51, 66, 66, 70, 70, 77, 88, 89, 89, 91, 91, "…", 607, 612, 612, 628, 628, 638, 640], "ζ = 1/2": [-66, -66, -52, -52, 37, 37, 47, 47, 58, 58, 60, 60, 75, 75, 78, 78, 79, 79, 85, 85, 95, 95, 97, 97, 97, 97, 102, 102, 106, 106, "…", 567, 567, 600, 600, 614, 614, 628, 628, 639, 639]}}, "density_of_states": {"bin_width_cm-1": 40, "percent_of_modes": [1, 10, 14, 9, 4, 7, 12, 7, 5, 4, 2, 2, 5, 8, 1, 7], "percent_imaginary": 2.4}, "mean_frequency_cm-1": null, "zero_point_energy_meV_per_atom": null, "vibrational_entropy_J_per_K_mol_atoms": null, "isochoric_heat_capacity_J_per_K_mol_atoms": null}, "ground_state": {"method": "r²SCAN", "program": "our DFT code", "energy_above_hull_meV_per_atom": 17, "magnetic_order": "none"}, "notes_on_the_results": {"notes": ["There are imaginary modes at 6 of the 6 wavevectors that were calculated. The lowest calculated mode is 113i cm⁻¹ at Γ. It has 86% of its kinetic energy on O and 14% on Ba, and moves the atoms mostly perpendicular to c. O moves furthest. So the crystal would distort at 0 K, unless zero-point motion prevents it. Heat can make such a structure stable, which harmonic phonons can't show.", "The optical frequencies at Γ are without the shift of the longitudinal modes, which takes none above the highest.", "The sums over the modes don't count as values, since they need every mode to be real. With every imaginary mode, which is 2.4% of all, taken as a real one of the same size, the sums over the zone give a mean frequency of 273 cm⁻¹, a zero-point energy of 50.7 meV per atom, and at 298 K an entropy of 26.8 and a heat capacity of 20.9 J/(K·mol of atoms). The lowest gap in the spectrum runs from 429 to 438 cm⁻¹.", "The remaining notes are on the crystal's structure and ground state.", "The crystal's relaxation began in space group Pnnn with 40 atoms in the primitive cell, and ended within 0.03 Å of the higher symmetry of space group P4_2/nnm.", "Learned potentials relaxed some other structures of this formula and put them higher, and DFT didn't calculate them, so one may still be lower."]}, "run_times": {"this_property": ["Our DFT code, r²SCAN single point (40 atoms, 32 k-points): 58 s on 4 vCPUs (Intel Xeon).", "Our DFT code, r²SCAN single point, 85 runs: from 13 s (40 atoms, 32 k-points) to 2.8 min (80 atoms, 16 k-points) on 16 vCPUs, summing to 95 min.", "Our DFT code, r²SCAN DFPT permittivity and Born charges with their ground state (40 atoms, 36 k-points, further k-points of its own for the field's response): 45 s on 16 vCPUs (Intel Xeon).", "phonopy, phonon spectrum and thermal properties from given force constants (40 atoms): 7 s on 4 vCPUs (AMD EPYC).", "phonopy, phonon density of states from given force constants (40 atoms): 3 s on 4 vCPUs (AMD EPYC).", "phonopy, phonon dispersion from given force constants (40 atoms): 2 s on 4 vCPUs (AMD EPYC).", "Together these used 26 vCPU-hours."]}}